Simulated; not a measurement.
{"formula": "Na5Ce3Te8", "space_group": "R-3m", "property": "relaxed structure and formation energy", "method": {"name": "r²SCAN+rVV10", "program": "dft", "known_error": "On compounds with a large volume per atom in our tests, it missed measured formation enthalpies by 0.06 eV per atom and volumes by 1.7% on average. Its competing phases and elements may have used any of our builds. Put on one zero, their energies agreed within 0.13 meV per atom in nine of ten, but about one magnetic run in fifty ended in another state."}, "notes": ["A learned potential took the relaxation's first steps, and DFT finished it. No distortion of lower symmetry was looked for, except any that an order of spins or orbitals brings, so the crystal may be unstable against one.", "The values with spin–orbit coupling rest on a further run, with no atom moved and the spins started along c. All the others leave it out.", "The hull is built from a list of measured and predicted phases of these elements, in the same method. Most of those were relaxed by a learned potential and then loosely by DFT, which in a few left the potential's cell as it was.", "A label such as Na1 counts that element's sites, in the structure's order.", "The formation energy is relative to bcc Na, fcc Ce and trigonal Te.", "Our list of phases has no other structure of this formula, so none was compared.", "r²SCAN leaves the 4f electron of trivalent Ce at the Fermi level, which can make an insulator a metal. A partly filled 4f shell has several states in r²SCAN, and a calculation can end in one that is up to 0.1 eV per atom above the lowest.", "r²SCAN+rVV10 can give a metal moments that are too large, or that the real one lacks, and can choose the wrong order.", "The moment on Ce is the spin alone, without the orbital moment, which opposes the spin and is usually larger."], "caution": "Some of these results are doubtful; see the notes after them.", "values": {"formation_energy_eV_per_atom": -1.349, "energy_above_hull_meV_per_atom": 41, "cohesive_energy_eV_per_atom": 3.77, "band_gap_eV": 0.0, "states_at_fermi_level_per_eV_per_atom": 0.7, "unenhanced_sommerfeld_coefficient_mJ_per_K2_per_mol_of_atoms": 1.65, "density_g_per_cm3": 5.0, "volume_Å3_per_atom": 32.27, "magnetic_order": "antiferromagnetic", "kind_of_order_is_decided_in_this_method": true, "net_moment_μB_per_formula_unit": 0.0, "formation_energy_with_spin_orbit_eV_per_atom": -1.35, "band_gap_with_spin_orbit_eV": 0.0, "states_at_fermi_level_with_spin_orbit_per_eV_per_atom": 0.7, "dimensions_of_bonding": 3, "is_polar": false, "nearest_neighbours_Å": {"Ce–Te": 3.1, "Na–Te": 3.18}, "neighbours": {"Na1": "6 Te at 3.19 Å [NaTe₆ octahedron, angles 87 to 93°]", "Na2": "6 Te at 3.18 Å [NaTe₆ octahedron]", "Na3": "6 Te (2 at 3.22 and 4 at 3.27 Å) [NaTe₆ octahedron]", "Ce": "6 Te (4 at 3.10 and 2 at 3.15 Å) [CeTe₆ octahedron]", "Te1": "3 Ce at 3.15 Å and 3 Na at 3.22 Å", "Te2": "2 Ce at 3.10 Å and 4 Na (1 at 3.18, 1 at 3.19 and 2 at 3.27 Å)"}, "lowest_mixture_of_other_formulas": [{"formula": "NaCeTe2", "space_group": "Fd-3m", "share_of_atoms": 0.75, "formation_energy_eV_per_atom": -1.569, "structure_is_by_analogy": true}, {"formula": "Na2Te", "space_group": "Fm-3m", "share_of_atoms": 0.15, "formation_energy_eV_per_atom": -1.104, "structure_is_from": "the Materials Project"}, {"formula": "NaTe3", "space_group": "P-3c1", "share_of_atoms": 0.1, "formation_energy_eV_per_atom": -0.471, "structure_is_from": "the Materials Project"}], "energy_above_that_mixture_meV_per_atom": 41}, "structure": {"cell": {"a": 9.029, "c": 21.942}, "sites": [["Na", "3a", 0, 0, 0], ["Na", "3b", 0, 0, 0.5], ["Na", "9d", 0.5, 0, 0.5], ["Ce", "9e", 0.5, 0, 0], ["Te", "6c", 0, 0, 0.2525], ["Te", "18h", 0.1622, 0.8378, 0.5878]], "relaxed_in": "r²SCAN+rVV10", "before_relaxation": {"source": "a calculated one from the Alexandria database", "space_group": "R-3m", "cell": {"a": 9.105, "c": 22.22}, "sites": [["Na", "3a", 0, 0, 0], ["Na", "3b", 0, 0, 0.5], ["Na", "9d", 0.5, 0, 0.5], ["Ce", "9e", 0.5, 0, 0], ["Te", "6c", 0, 0, 0.2538], ["Te", "18h", 0.1612, 0.8388, 0.5889]]}}, "notes_on_the_results": {"notes": ["The states at the Fermi level are averaged over about 0.1 eV. Its bands overlap so little that this average may be what gives it most of them, so they and the Sommerfeld coefficient are only rough.", "Through their 6 Te, Na1 and Na2 each share edges with 6 Na and 6 Ce, and corners with 6 Na (Na–Te–Na 176°). Through its 6 Te, Na3 shares edges with 8 Na and 4 Ce, and corners with 6 Ce. Through its 6 Te, Ce shares edges with 8 Na and 4 Ce, and corners with 6 Na.", "The relaxed crystal is itself among the listed phases, one from Alexandria.", "In its magnetic order, a distortion shifts atoms by up to 0.03 Å, which is averaged out in the structure that is given. Before that averaging, 2/3 of Ce has 6 Te (2 at 3.11, 2 at 3.12 and 2 at 3.16 Å) and 1/3 has 6 Te (4 at 3.07 and 2 at 3.14 Å).", "Any gap is under 0.05 eV, as the valence and conduction bands touch or nearly do."]}, "run_times": {"relaxation_and_ground_state": ["The learned potential PET-MAD, first guess at the structure, which DFT may not use (16 atoms): 11 s on 4 vCPUs (AMD EPYC).", "r²SCAN+rVV10 single point (16 atoms, 16 k-points, spin-polarised): 42 s on 4 vCPUs (Intel Xeon).", "r²SCAN+rVV10 single point, 10 runs: from 11 s (16 atoms, 108 k-points, light settings) to 4.3 min (16 atoms, 108 k-points, spin-polarised, light settings) on 16 vCPUs, summing to 15 min.", "r²SCAN+rVV10 relaxation, 4 runs (spin-polarised): from 49 s (16 atoms, 108 k-points, 4 steps) to 7.4 min (16 atoms, 72 k-points, 10 steps) on 16 vCPUs (Intel Xeon), summing to 15 min.", "r²SCAN+rVV10 single point with band energies (32 atoms, 108 k-points, bands at 91 k-points, spin-polarised): 2.4 min on 16 vCPUs (AMD EPYC).", "r²SCAN+rVV10 single point with density of states (32 atoms, 24 k-points, 192-point k-mesh for the density of states, spin-polarised): 5.1 min on 16 vCPUs (AMD EPYC).", "r²SCAN+rVV10+SOC single point with density of states (32 atoms, 24 k-points, 192-point k-mesh for the density of states): 16 min on 16 vCPUs (Intel Xeon).", "Together these used 15 vCPU-hours."]}}